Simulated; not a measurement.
{"formula": "KMgPO4·H2O", "space_group": "Pmn2_1", "property": "orbital make-up of the electronic states", "method": {"name": "r²SCAN, with Löwdin's projections of the states", "program": "our DFT code", "known_error": "In our tests on 61 crystals, our DFT code and VASP agreed within 0.05 eV on a centre and 1 point on a share nine times in ten, but another choice of orbitals often changes a share by 10 to 60% of itself, and typically moves a centre by 0.1 eV, or by 0.3 for an early metal's d and 0.7 for a metal's p."}, "notes": ["Our DFT code projects the states on free atoms' orbitals, made orthogonal by Löwdin's method, and our own script averages over energy, so counts and shares are approximate.", "A shell's centre is the mean energy of the middle 80% of its filled states, over all its element's atoms, and its marks are the means around their 10% and 90% points. Its count includes its share of the bonds, so a formally empty shell has one too.", "What a shell has below the lowest energy that is counted, as in the 2s bands of N, O and F, is left out, so its count can be short.", "Energies are from the valence-band top, and states are counted down to −12 eV, or −17 for K 3p. A shell may have gaps between its marks, so its centre is a mean and needn't be a level. Weight in a distant band can pull a mark far out, and the centre too.", "The shares of the highest filled and the lowest empty state are means over any states that are degenerate with them. Those within 0.3 eV can differ, since a flatter band nearby can outweigh that state.", "The remaining notes are on the crystal's structure and ground state.", "The gap in r²SCAN is typically 20 to 30% too narrow, by our tests."], "caution": "Some of these results are doubtful; see the notes after them.", "structure": {"cell": {"a": 5.575, "b": 8.227, "c": 4.753}, "sites": [["K", "2a", 0, 0.0414, 0], ["Mg", "2a", 0, 0.4831, 0.1261], ["H", "4b", 0.1394, 0.3017, 0.5499], ["P", "2a", 0, 0.7105, 0.5575], ["O", "2a", 0, 0.2887, 0.4278], ["O", "2a", 0, 0.6798, 0.8748], ["O", "2a", 0, 0.8915, 0.4952], ["O", "4b", 0.2204, 0.6239, 0.4174]], "relaxed_in": "r²SCAN", "starting_structure": "a measured one from the Crystallography Open Database"}, "values": {"filled_shells": {"K 3p": {"electrons_per_atom": 6.0, "centre_eV": -11.16, "lower_mark_eV": -11.3, "upper_mark_eV": -11.0}, "H 1s": {"electrons_per_atom": 0.4, "centre_eV": -7.2, "lower_mark_eV": -7.8, "upper_mark_eV": -4.2}, "P 3p": {"electrons_per_atom": 1.1, "centre_eV": -4.43, "lower_mark_eV": -5.4, "upper_mark_eV": -2.5}, "O 2p": {"electrons_per_atom": 5.1, "centre_eV": -2.56, "lower_mark_eV": -6.3, "upper_mark_eV": -0.2}}, "shares_within_0.3_eV_of_the_valence_band_top_percent": {"O 2p": 98, "the rest": 2}, "shares_within_0.3_eV_of_the_conduction_band_bottom_percent": {"H 1s": 8, "O 2p": 2, "the rest": 89}, "shares_of_the_highest_filled_state_percent": {"O 2p": 98, "the rest": 1}, "shares_of_the_lowest_empty_state_percent": {"H 1s": 8, "O 2p": 1, "the rest": 91}}, "ground_state": {"method": "r²SCAN", "program": "our DFT code", "energy_above_hull_meV_per_atom": 0, "magnetic_order": "none"}, "notes_on_the_results": {"notes": ["The highest energy at which K 3p holds most of the states is −10.95 eV, and the next band begins 3.10 eV above that.", "The rest of the states lies in shells that aren't named, such as most elements' outer s, or in no orbital, as between the atoms. At the conduction-band bottom it is so large that the named shells are a poor description. Most metals' empty p shells aren't projected on, so their neighbours' counts and shares take in part of that weight."]}, "run_times": {"this_property": ["Our DFT code, r²SCAN single point with density of states (20 atoms, 90 k-points, 840-point k-mesh for the density of states): 30 s on 16 vCPUs (AMD EPYC)."]}}